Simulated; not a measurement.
{"material": "amorphous Zr₀.₇Y₀.₃O₁.₈₅ on GaN", "family": "amorphous insulators on GaN and silicon carbide", "design": {"channel": "GaN", "host": "Zr", "guest": "Y", "share": 0.3, "nitrogen": 0}, "what": "one cell of amorphous Zr₀.₇Y₀.₃O₁.₈₅", "formula": "Y10Zr24O63", "method": "Quenched from the melt with the learned potential PET-MAD, which also gave the vibrations, and relaxed with its cell in r²SCAN (our DFT code). The gap with vibrations is from one snapshot, so its difference from the gap at rest is noisy. A gap is at Γ. It passes over one filled level for every 20 anions, and up to as many empty ones that are spread over fewer than ten atoms. The optical permittivity is from r²SCAN in VASP.", "check_against_measurements": {"summary": "Barriers for holes were compared with 18 photoemission values from three groups, mostly of simple oxides on GaN. A change of insulator within one group's values was 0.63 eV off, against 1.03 eV for predicting no change, but among the metal oxides alone it was hardly better than predicting no change. Barriers for electrons failed the same check (1.6 eV off, no better than no change), and oxynitrides, the interface's own dipole and the other properties are unchecked.", "properties": {"barrier for holes": {"bar": "missed, with an error in a change of 0.63 eV, where 0.5 was allowed and predicting no change gives 1.03", "least_change_taken_as_resolved": "0.65 eV"}}, "failed": {"barrier for electrons": "an error in a change of 1.63 eV, against a bar of 0.50 and 1.60 for predicting no change"}}, "known_limit": "Against 12 measured cases on GaN and SiC, ten of this method's conduction edges were within about 0.8 eV, as often high as low. MgO's was about 3 eV too low, and that of an oxide of Al and Ti 1.5 eV too high. So a change in the barrier for electrons between insulators was no better than predicting none.", "caveats": ["By our own rule, a cell is partly crystallised if its cations' strongest Bragg peak is over half a perfect crystal's. Glassy ones have 0.15 to 0.4 of it, and some lie between.", "The hybrid's gaps of these glasses can miss those of real films by about 2 eV either way. Silica's is 9.9 eV against a measured 8.9 (Afanas'ev and Stesmans, 2000), and MgO's barriers on GaN are 2.3 eV for holes and 0.1 for electrons, against a measured 1.2 and 2.8 (Supardan and colleagues, 2019)."], "quench_ps": 14.1, "partly_crystallised": true, "density_g_cm3": 5.182, "optical_permittivity_zz": 4.272, "gap_ev": {"r2scan": 4.272, "hse06": 5.338, "dielectric_dependent_pbe0": 5.955, "dielectric_dependent_pbe0_with_vibrations": 5.87}, "cations": {"Y": {"anions_around": 7.0, "median_bond_angstrom": 2.328}, "Zr": {"anions_around": 6.25, "median_bond_angstrom": 2.122}}, "largest_force_left_ev_angstrom": 0.038, "structure_from_learned_potential": {"lattice_angstrom": [[10.954, 0.0, 0.0], [0.0, 10.954, 0.0], [0.0, 0.0, 10.954]], "sites_fractional": [["Zr", 0.217, 0.6689, 0.2607], ["O", 0.6878, 0.1189, 0.0727], ["Zr", 0.899, 0.5871, 0.6834], ["O", 0.5799, 0.3597, 0.0604], ["O", 0.7421, 0.2125, 0.5859], ["O", 0.977, 0.1371, 0.4947], ["Y", 0.9715, 0.4668, 0.2202], ["Y", 0.6858, 0.2803, 0.2236], ["Zr", 0.3703, 0.2511, 0.6298], ["Zr", 0.8038, 0.7181, 0.1174], ["Zr", 0.453, 0.9501, 0.7412], ["Zr", 0.8729, 0.8407, 0.8569], ["Zr", 0.4271, 0.4536, 0.1119], ["O", 0.6768, 0.5981, 0.043], ["O", 0.835, 0.9031, 0.5765], ["O", 0.3001, 0.8783, 0.627], ["O", 0.6255, 0.8997, 0.4434], ["O", 0.1449, 0.5465, 0.1334], ["Y", 0.0685, 0.9347, 0.1673], ["O", 0.1876, 0.7758, 0.1007], ["O", 0.1547, 0.844, 0.3357], ["O", 0.916, 0.5716, 0.043], ["O", 0.5891, 0.6471, 0.4522], ["O", 0.9525, 0.2124, 0.7244], ["Zr", 0.2497, 0.177, 0.9447], ["O", 0.2346, 0.2833, 0.7681], ["Zr", 0.1437, 0.8053, 0.7082], ["O", 0.8986, 0.8606, 0.2592], ["O", 0.0691, 0.2346, 0.9454], ["Zr", 0.5659, 0.1882, 0.9446], ["O", 0.8293, 0.6626, 0.5134], ["O", 0.4641, 0.0933, 0.6107], ["O", 0.6482, 0.5009, 0.809], ["O", 0.0772, 0.919, 0.5539], ["O", 0.3066, 0.0257, 0.843], ["Zr", 0.307, 0.8799, 0.9853], ["O", 0.3014, 0.6344, 0.4235], ["O", 0.5573, 0.8046, 0.6899], ["O", 0.4737, 0.3032, 0.7931], ["O", 0.1482, 0.5012, 0.8701], ["Zr", 0.7609, 0.4535, 0.9658], ["O", 0.4265, 0.5631, 0.9533], ["O", 0.0136, 0.4265, 0.6176], ["O", 0.732, 0.8137, 0.9669], ["Y", 0.6112, 0.0957, 0.4689], ["O", 0.771, 0.4534, 0.5895], ["O", 0.3383, 0.3645, 0.2622], ["Y", 0.4393, 0.4877, 0.4202], ["O", 0.2078, 0.0298, 0.0561], ["O", 0.9625, 0.8021, 0.0253], ["Zr", 0.9015, 0.2937, 0.5204], ["O", 0.041, 0.9332, 0.7819], ["O", 0.6696, 0.8322, 0.1985], ["O", 0.0648, 0.6094, 0.3533], ["O", 0.4151, 0.1415, 0.0459], ["O", 0.8235, 0.6027, 0.2693], ["O", 0.057, 0.6766, 0.5999], ["Zr", 0.2425, 0.9661, 0.4676], ["O", 0.8281, 0.3689, 0.3613], ["O", 0.8966, 0.4565, 0.8269], ["O", 0.405, 0.6119, 0.2169], ["O", 0.7731, 0.7153, 0.7441], ["Zr", 0.0878, 0.6494, 0.9822], ["O", 0.3976, 0.9416, 0.3741], ["Zr", 0.7701, 0.9935, 0.198], ["Zr", 0.3296, 0.4622, 0.8357], ["Zr", 0.3868, 0.0575, 0.2138], ["O", 0.5709, 0.0572, 0.8284], ["Y", 0.5906, 0.6918, 0.8752], ["Zr", 0.2189, 0.2626, 0.3643], ["O", 0.7199, 0.2777, 0.8665], ["Y", 0.5106, 0.787, 0.3048], ["O", 0.839, 0.3394, 0.0933], ["Y", 0.9746, 0.786, 0.4334], ["O", 0.292, 0.3661, 0.4991], ["Y", 0.8724, 0.1603, 0.9479], ["O", 0.2168, 0.0894, 0.2892], ["O", 0.4559, 0.8381, 0.8961], ["Zr", 0.6505, 0.3505, 0.6986], ["O", 0.4116, 0.8899, 0.1439], ["O", 0.5152, 0.1563, 0.2989], ["O", 0.0689, 0.3545, 0.3702], ["O", 0.9191, 0.0493, 0.1045], ["O", 0.3145, 0.3496, 1.0], ["O", 0.3197, 0.524, 0.6699], ["Zr", 0.6873, 0.7839, 0.5668], ["O", 0.9942, 0.6941, 0.8137], ["O", 0.2467, 0.1448, 0.5195], ["O", 0.7565, 0.1139, 0.3254], ["Zr", 0.9435, 0.0344, 0.6477], ["Zr", 0.7329, 0.5276, 0.4079], ["Y", 0.1652, 0.5256, 0.5231], ["O", 0.217, 0.756, 0.872], ["O", 0.8339, 0.0144, 0.8145], ["O", 0.5973, 0.4436, 0.3066], ["O", 0.5218, 0.3444, 0.5592], ["Zr", 0.0514, 0.3492, 0.7959]]}, "structure_after_r2scan": {"lattice_angstrom": [[11.131, -0.282, -0.293], [-0.282, 10.818, -0.088], [-0.293, -0.088, 10.891]], "sites_fractional": [["Zr", 0.2168, 0.6709, 0.2667], ["O", 0.6882, 0.1154, 0.0635], ["Zr", 0.9013, 0.5863, 0.6831], ["O", 0.5855, 0.3567, 0.0535], ["O", 0.723, 0.2136, 0.5803], ["O", 0.955, 0.1341, 0.4902], ["Y", 0.9674, 0.4658, 0.224], ["Y", 0.6843, 0.2744, 0.2192], ["Zr", 0.3605, 0.2506, 0.6288], ["Zr", 0.8161, 0.719, 0.1227], ["Zr", 0.4545, 0.9397, 0.7369], ["Zr", 0.883, 0.8422, 0.8621], ["Zr", 0.4432, 0.453, 0.123], ["O", 0.6831, 0.5983, 0.0434], ["O", 0.8447, 0.8951, 0.5718], ["O", 0.3014, 0.8626, 0.6238], ["O", 0.6184, 0.8973, 0.459], ["O", 0.1378, 0.5459, 0.1394], ["Y", 0.0738, 0.9412, 0.1683], ["O", 0.1977, 0.7783, 0.1054], ["O", 0.1607, 0.8461, 0.3423], ["O", 0.9148, 0.5749, 0.0452], ["O", 0.593, 0.643, 0.453], ["O", 0.9421, 0.215, 0.7154], ["Zr", 0.2491, 0.1728, 0.9361], ["O", 0.2277, 0.2827, 0.7649], ["Zr", 0.1453, 0.8127, 0.7137], ["O", 0.9044, 0.8605, 0.2548], ["O", 0.0705, 0.2285, 0.9389], ["Zr", 0.5629, 0.1882, 0.9376], ["O", 0.8309, 0.6617, 0.5145], ["O", 0.4357, 0.0839, 0.5979], ["O", 0.6489, 0.5034, 0.808], ["O", 0.0859, 0.9288, 0.5585], ["O", 0.3066, 0.0168, 0.8354], ["Zr", 0.3162, 0.8825, 0.9848], ["O", 0.304, 0.6305, 0.4276], ["O", 0.5633, 0.8002, 0.6952], ["O", 0.4673, 0.3, 0.7935], ["O", 0.1537, 0.5003, 0.8794], ["Zr", 0.763, 0.4548, 0.9647], ["O", 0.4373, 0.5622, 0.9638], ["O", 0.0087, 0.4304, 0.6186], ["O", 0.7465, 0.8255, 0.9776], ["Y", 0.5898, 0.0927, 0.4625], ["O", 0.7645, 0.4541, 0.5906], ["O", 0.3354, 0.3633, 0.2617], ["Y", 0.437, 0.4888, 0.4185], ["O", 0.214, 0.0287, 0.0534], ["O", 0.9761, 0.803, 0.0294], ["Zr", 0.8857, 0.2875, 0.527], ["O", 0.046, 0.9367, 0.7898], ["O", 0.6741, 0.8238, 0.2051], ["O", 0.0661, 0.6139, 0.3564], ["O", 0.4196, 0.131, 0.0354], ["O", 0.8262, 0.6021, 0.2731], ["O", 0.0592, 0.6788, 0.6025], ["Zr", 0.255, 0.9698, 0.4741], ["O", 0.8194, 0.3683, 0.363], ["O", 0.8994, 0.4536, 0.8285], ["O", 0.4071, 0.6135, 0.2234], ["O", 0.7785, 0.7152, 0.7483], ["Zr", 0.0917, 0.6503, 0.9864], ["O", 0.4042, 0.9575, 0.3727], ["Zr", 0.7693, 0.9897, 0.1863], ["Zr", 0.3297, 0.4621, 0.8439], ["Zr", 0.3811, 0.0657, 0.2105], ["O", 0.5735, 0.0649, 0.8074], ["Y", 0.5948, 0.6947, 0.8816], ["Zr", 0.2101, 0.266, 0.3592], ["O", 0.7178, 0.2786, 0.8624], ["Y", 0.5139, 0.7926, 0.3027], ["O", 0.8388, 0.3385, 0.0934], ["Y", 0.9774, 0.7857, 0.4333], ["O", 0.2877, 0.3714, 0.4996], ["Y", 0.8682, 0.1622, 0.9473], ["O", 0.2149, 0.0898, 0.2843], ["O", 0.4611, 0.8395, 0.8978], ["Zr", 0.6448, 0.351, 0.6959], ["O", 0.4206, 0.8973, 0.1464], ["O", 0.512, 0.1727, 0.2918], ["O", 0.0668, 0.3569, 0.3655], ["O", 0.922, 0.0522, 0.1037], ["O", 0.3218, 0.3422, 0.0034], ["O", 0.3156, 0.528, 0.6813], ["Zr", 0.6899, 0.7794, 0.5734], ["O", 0.9981, 0.6956, 0.8168], ["O", 0.228, 0.1496, 0.5158], ["O", 0.7378, 0.1015, 0.3182], ["Zr", 0.9505, 0.0315, 0.6463], ["Zr", 0.7302, 0.5269, 0.4042], ["Y", 0.1651, 0.5271, 0.5274], ["O", 0.2213, 0.7525, 0.8753], ["O", 0.8406, 0.0107, 0.8086], ["O", 0.5873, 0.4445, 0.2913], ["O", 0.5111, 0.3423, 0.5582], ["Zr", 0.0496, 0.3516, 0.7979]]}, "run_times": ["r²SCAN and HSE06 on the channel's crystal in our DFT code (4 atoms): 11 s on 16 vCPUs (Intel Xeon).", "melt, quench and vibrations of the glass with PET-MAD, 6 runs (97 atoms): 1,928 to 1,986 s each on 4 vCPUs (AMD EPYC).", "r²SCAN relaxation of the glass in our DFT code, 6 runs (97 atoms): 87 to 364 s each on 16 vCPUs (AMD EPYC, Intel Xeon).", "levels of the glass in our DFT code, once with HSE06 and twice with dielectric-dependent PBE0, 6 runs (97 atoms): 186 to 723 s each on 16 vCPUs (AMD EPYC, Intel Xeon).", "melt and quench of the insulator on the channel with PET-MAD, 10 runs (291 atoms): 1,089 to 2,167 s each on 16 vCPUs (AMD EPYC).", "r²SCAN relaxation of the stack in our DFT code, 10 runs (381 atoms): 472 to 1,121 s each on 16 vCPUs (Intel Xeon)."]}